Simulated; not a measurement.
{"formula": "Y3CuSiS7", "space_group": "P6_3", "property": "surface energy and band edges", "of": {"face": "(1 1 -2 0)", "termination": "Y (out of YS), with Y at 0.49 Å, S (out of YS) at 0.83 Å and S at 1.07 Å beneath it as cut"}, "method": {"name": "r²SCAN on a slab, with HSE06 for the band edges that are marked so", "program": "dft", "known_error": "In our tests on ten faces, ionisation energies were on average 0.4 eV off in HSE06 and 0.8 in r²SCAN, and up to 1.1 and 1.7 too low (MgO), and seven faces' affinities 0.3 and 0.4 eV off on average, and up to 0.9 and 1.2; the surface energy is untested."}, "notes": ["The band edges are the crystal's own, and leave out the face's states in the gap.", "The cut isn't flat, but goes round some atoms.", "The cut breaks 16.4 Y–S (2.79 to 3.00 Å) bonds per nm², for the two new faces together.", "The slab is bare and stoichiometric. A learned potential (PET-OMat) chose its cut and starting positions, from which r²SCAN relaxed it, with its middle held. A reconstruction may have been missed.", "The remaining notes are on the crystal's structure and ground state.", "r²SCAN puts Cu's and Ag's filled d levels too high, so such a compound's gap is typically 0.6 to 1.1 eV too narrow, and can close."], "structure": {"cell": {"a": 9.887, "c": 5.704}, "sites": [["Y", "6c", 0.1291, 0.3574, 0], ["Cu", "2a", 0, 0, 0.4558], ["Si", "2b", "1/3", "2/3", 0.5892], ["S", "2b", "1/3", "2/3", 0.2209], ["S", "6c", 0.0941, 0.2565, 0.4713], ["S", "6c", 0.1072, 0.5835, 0.7375]], "relaxed_in": "r²SCAN", "starting_structure": "a calculated one from the Materials Project", "slab": {"atoms": 120, "thickness_A": 24.7, "surface_cell": {"a": 5.7, "b": 17.12, "gamma": 90.0}}}, "values": {"surface_energy_J_per_m2": 0.97, "ionisation_energy_eV": 4.27, "electron_affinity_eV": 2.21, "ionisation_energy_hse06_eV": 4.7, "electron_affinity_hse06_eV": 1.95, "gap_at_face_eV": 1.43, "filled_surface_states_above_valence_top_eV": 0.15, "empty_surface_states_below_conduction_bottom_eV": 0.49, "tensile_surface_stress_averaged_over_directions_N_per_m": 0.1, "outer_atoms_move_out_from_slab_middle_A": {"Y": -0.62}}, "ground_state": {"method": "r²SCAN", "program": "dft", "energy_above_hull_meV_per_atom": 0, "magnetic_order": "none"}, "notes_on_the_results": {"notes": ["Another cut of this face gives 0.91 J/m²."]}, "run_times": {"this_property": ["The learned potential PET-OMat, first guess at the structure, which DFT may not use (24 atoms): 12 s on 4 vCPUs (Intel Xeon).", "The learned potential PET-OMat, screening and relaxations of candidate slabs, 5 runs (at most 128 atoms): from 64 s (1 face) to 5.1 min (13 faces) on 16 vCPUs (Intel Xeon), summing to 11 min.", "r²SCAN relaxation in a fixed cell, 6 runs (cell with vacuum): from 26 s (48 atoms, 6 k-points, 5 steps) to 1.9 min (120 atoms, 3 k-points, 6 steps) on 16 vCPUs (AMD EPYC), summing to 6.4 min.", "r²SCAN single point, 23 runs: from 20 s (72 atoms, 3 k-points, cell with vacuum) to 8.6 min (120 atoms, 30 k-points, cell with vacuum) on 16 vCPUs (AMD EPYC), summing to 48 min.", "r²SCAN single point, 5 runs (24 atoms): from 23 s to 45 s (both of those: 36 k-points) on 4 vCPUs (AMD EPYC), summing to 2.8 min.", "r²SCAN single point with band energies, 3 runs (bands at 18 k-points, cell with vacuum): from 1.9 min (72 atoms, 12 k-points) to 6.3 min (120 atoms, 8 k-points) on 16 vCPUs (AMD EPYC), summing to 12 min.", "r²SCAN single point with band energies (24 atoms, 36 k-points, bands at 1 k-point): 26 s on 4 vCPUs (AMD EPYC).", "HSE06 single point with band energies (24 atoms, 36 k-points, bands at 2 k-points): 61 s on 16 vCPUs (AMD EPYC).", "HSE06 single point, 3 runs (cell with vacuum): from 22 min (48 atoms, 6 k-points) to 37 min (72 atoms, 3 k-points) on 16 vCPUs (AMD EPYC), summing to 88 min.", "Together these used 45 vCPU-hours.", "These runs were for 9 cuts of its faces together."]}}